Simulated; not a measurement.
{"formula": "YCuAuSi2", "space_group": "I-4m2", "property": "electric field gradients and quadrupole couplings", "method": {"name": "r²SCAN", "program": "dft", "known_error": "These runs use's own PAW data, which differ from the ground state's."}, "notes": ["The gradients are for atoms at rest. Vzz is the tensor's principal value of largest size. A coupling is the size of eQVzz/h, for the isotope's tabulated quadrupole moment Q (Stone, IAEA, INDC(NDS)-0833, 2021).", "Spin–orbit coupling is left out, which can move the gradients at and beside Au. In our tests it moved some heavy elements' by next to nothing, and Bi's in Bi₂Se₃ by over half."], "caution": "Some of these results are doubtful; see the notes after them.", "values": {"sites": {"Y": {"Vzz_1e21_V_per_m2": 0.97, "asymmetry": 0.0}, "Cu": {"Vzz_1e21_V_per_m2": -1.22, "asymmetry": 0.0, "isotope": "63Cu", "quadrupole_coupling_size_MHz": 6.51, "highest_NQR_line_MHz": 3.25}, "Au": {"Vzz_1e21_V_per_m2": -10.8, "asymmetry": 0.0, "Vzz_axis": "along c", "isotope": "197Au", "quadrupole_coupling_size_MHz": 142, "highest_NQR_line_MHz": 71.1}, "Si": {"Vzz_1e21_V_per_m2": -0.86, "asymmetry": 0.42}}}, "structure": {"cell": {"a": 4.075, "c": 10.213}, "sites": [["Y", "2a", 0, 0, 0], ["Cu", "2c", 0, 0.5, 0.25], ["Au", "2d", 0, 0.5, 0.75], ["Si", "4e", 0, 0, 0.387]], "relaxed_in": "r²SCAN", "starting_structure": "a calculated one from the Open Quantum Materials Database"}, "ground_state": {"method": "r²SCAN", "program": "dft", "energy_above_hull_meV_per_atom": 0, "magnetic_order": "none"}, "notes_on_the_results": {"notes": ["By Löwdin's projections in the DFT code, Au's d orbitals hold 9.55 electrons, and dxy + dx²−y² − (dxz + dyz)/2 − dz² is +0.03, with z along the axis of Vzz. These counts move charge from anions to cations, so they compare only between sites with like neighbours, and to about 0.03 electron. A positive imbalance makes Vzz more positive, but uneven p orbitals, which aren't counted, often outweigh it.", "The gradient at Au is less sure than the known error says. Those of linear gold(I) were 11 to 38% too small, and those of square-planar gold(III) up to 1.9 mm/s off, most of all where the measured one is near zero.", "At Y, Cu and Si, a coarser mesh of k-points may change the gradient by up to a quarter, or by 0.04 × 10²¹ V/m² where it is small."]}, "run_times": {"this_property": ["r²SCAN single point with electric field gradients (5 atoms, 4,608 k-points): 1.7 min on 4 vCPUs (Intel Xeon).", "r²SCAN single point with electric field gradients on a coarser k-mesh as a check (5 atoms, 2,304 k-points): 59 s on 4 vCPUs (Intel Xeon).", "r²SCAN single point (5 atoms, 1,125 k-points): 18 s on 4 vCPUs (AMD EPYC).", "Together these used 12 vCPU-minutes."]}}